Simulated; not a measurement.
{"formula": "Y6SiTe3S2", "space_group": "C2/m", "property": "orbital make-up of the electronic states", "method": {"name": "r²SCAN+rVV10, with Löwdin's projections of the states", "program": "our DFT code", "known_error": "In our tests on 61 crystals, our DFT code and VASP agreed within 0.05 eV on a centre and 1 point on a share nine times in ten, but another choice of orbitals often changes a share by 10 to 60% of itself, and typically moves a centre by 0.1 eV, or by 0.3 for an early metal's d and 0.7 for a metal's p."}, "notes": ["Our DFT code projects the states on free atoms' orbitals, made orthogonal by Löwdin's method, and our own script averages over energy, so counts and shares are approximate.", "A shell's centre is the mean energy of the middle 80% of its filled states, over all its element's atoms, and its marks are the means around their 10% and 90% points. Its count includes its share of the bonds, so a formally empty shell has one too.", "Energies are from the Fermi level, and states are counted down to −17 eV. A shell may have gaps between its marks, so its centre is a mean and needn't be a level. Weight in a distant band can pull a mark far out, and the centre too.", "Densities of states are of both spins, and are converged to about 5%, except beside narrow peaks and in dips. Those at the Fermi level are averaged over about 0.1 eV, so beside a steep edge they take in its tail.", "The rest of the states lies in shells that aren't named, such as most elements' outer s, or in no orbital, as between the atoms. Most metals' empty p shells aren't projected on, so their neighbours' counts and shares take in part of that weight.", "The d shell of Y is wide enough to take in part of the neighbours' states, so its weight in the filled states and at the Fermi level can be too high.", "These states are calculated without spin–orbit coupling, which would split Te 5p."], "values": {"filled_shells": {"Y 4d": {"electrons_per_atom": 2.1, "centre_eV": null, "lower_mark_eV": null, "upper_mark_eV": -0.3}, "Si 3p": {"electrons_per_atom": 3.2, "centre_eV": -2.22, "lower_mark_eV": -3.6, "upper_mark_eV": -1.7}, "Te 5s": {"electrons_per_atom": 1.6, "centre_eV": -12.44, "lower_mark_eV": -12.8, "upper_mark_eV": -11.9}, "Te 5p": {"electrons_per_atom": 4.6, "centre_eV": -4.04, "lower_mark_eV": -5.4, "upper_mark_eV": -2.7}, "S 3p": {"electrons_per_atom": 4.6, "centre_eV": -5.38, "lower_mark_eV": -6.0, "upper_mark_eV": -4.2}}, "states_at_the_fermi_level_per_eV_per_atom": 0.37, "mean_states_per_eV_per_atom_in_ranges_from_the_fermi_level": {"−1.5 to 0 eV": 0.22, "−0.3 to 0 eV": 0.39, "0 to 0.3 eV": 0.35, "0 to 1.5 eV": 0.5}, "shares_at_the_fermi_level_percent": {"Y 4d": 83, "Te 5p": 6, "Si 3p": 2, "S 3p": 2, "the rest": 7}, "states_at_the_fermi_level_per_eV_per_atom_of_its_element": {"Y 4d": 0.61, "Si 3p": 0.1, "Te 5s": 0.005, "Te 5p": 0.084, "S 3p": 0.045}}, "structure": {"cell": {"a": 7.11, "b": 12.316, "c": 7.39, "beta": 108.65}, "sites": [["Y", "4i", 0.2606, 0, 0.7889], ["Y", "8j", 0.2358, 0.1655, 0.2114], ["Si", "2a", 0, 0, 0], ["Te", "2d", 0, 0.5, 0.5], ["Te", "4h", 0, 0.1673, 0.5], ["S", "4g", 0, 0.3334, 0]], "relaxed_in": "r²SCAN+rVV10", "starting_structure": "a calculated one from the Alexandria database"}, "ground_state": {"method": "r²SCAN+rVV10", "program": "our DFT code", "energy_above_hull_meV_per_atom": 10, "magnetic_order": "none"}, "notes_on_the_results": {"notes": ["Part of Y 4d lies far down, among the s bands, which pull its lower mark down to −9.0 eV, and can pull its centre too, which comes out at −3.32 eV, so neither is given as a value.", "Within 1.5 eV of the Fermi level the density of states, per eV and atom and averaged over about 0.1 eV, is highest (0.83) at the upper end of that range. Within 1.5 eV of the Fermi level it is lowest (0.047) at −1.45 eV."]}, "run_times": {"this_property": ["Our DFT code, r²SCAN+rVV10 single point with density of states (12 atoms, 180 k-points, 1,210-point k-mesh for the density of states): 60 s on 16 vCPUs (AMD EPYC)."]}}